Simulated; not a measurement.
{"formula": "TlAg2AsCl6", "space_group": "R3", "property": "electric field gradients and quadrupole couplings", "method": {"name": "r²SCAN+rVV10", "program": "dft", "known_error": "In our tests on 74 crystals, 83 quadrupole couplings of various elements lay typically 10% from the measured ones, and within 25% four times in five, though small ones can be far off."}, "notes": ["The gradients are for atoms at rest. Vzz is the tensor's principal value of largest size. A coupling is the size of eQVzz/h, for the isotope's tabulated quadrupole moment Q (Stone, IAEA, INDC(NDS)-0833, 2021). A site's number counts its element's sites in the structure's order.", "Spin–orbit coupling is left out, which can move the gradients at and beside Tl. In our tests it moved some heavy elements' by next to nothing, and Bi's in Bi₂Se₃ by over half.", "We haven't compared a gradient at Tl with measurement, so the known error doesn't cover it.", "The remaining notes are on the crystal's structure and ground state.", "r²SCAN+rVV10 puts Cu's and Ag's filled d levels too high, so such a compound's gap is typically 1 to 2 eV too narrow, and can close."], "caution": "Some of these results are doubtful; see the notes after them.", "structure": {"cell": {"a": 6.896, "c": 18.81}, "sites": [["Tl", "3a", 0, 0, 0], ["Ag", "3a", 0, 0, 0.1803], ["Ag", "3a", 0, 0, 0.7216], ["As", "3a", 0, 0, 0.528], ["Cl", "9b", 0.0059, 0.3159, 0.449], ["Cl", "9b", 0.0956, 0.7401, 0.2717]], "relaxed_in": "r²SCAN+rVV10", "starting_structure": "a calculated one from the Alexandria database"}, "values": {"sites": {"Tl": {"Vzz_1e21_V_per_m2": 2.05, "asymmetry": 0.0}, "Ag1": {"Vzz_1e21_V_per_m2": 3.18, "asymmetry": 0.0}, "Ag2": {"Vzz_1e21_V_per_m2": 1.11, "asymmetry": 0.01}, "As": {"Vzz_1e21_V_per_m2": -1.53, "asymmetry": 0.0, "isotope": "75As", "quadrupole_coupling_size_MHz": 11.5, "highest_NQR_line_MHz": 5.75}, "Cl1": {"Vzz_1e21_V_per_m2": 9.73, "asymmetry": 0.96, "Vzz_axis": "towards a neighbouring As", "isotope": "35Cl", "quadrupole_coupling_size_MHz": 19.2, "highest_NQR_line_MHz": 11.0}, "Cl2": {"Vzz_1e21_V_per_m2": 14.0, "asymmetry": 0.38, "Vzz_axis": "towards a neighbouring As", "isotope": "35Cl", "quadrupole_coupling_size_MHz": 27.8, "highest_NQR_line_MHz": 14.2}}}, "ground_state": {"method": "r²SCAN+rVV10", "program": "dft", "energy_above_hull_meV_per_atom": 69, "magnetic_order": "none"}, "notes_on_the_results": {"notes": ["By Löwdin's projections, Cl1's p orbital along the axis of Vzz holds 1.70 electrons, and the two across it 1.89 each on average; Cl2's p orbital along the axis of Vzz holds 1.60 electrons, and the two across it 1.89 each on average. These counts move charge from anions to cations, so they compare only between sites with like neighbours, and to about 0.03 electron. In our tests such counts followed large changes of a gradient, but not always those of about 10%.", "Where the asymmetry is near 1, Vzz's sign and axis say little.", "The remaining notes are on the crystal's structure and ground state.", "The crystal's relaxation began in space group P1 with 10 atoms in the primitive cell, and ended within 0.03 Å of the higher symmetry of space group R3."]}, "run_times": {"this_property": ["r²SCAN+rVV10 single point with electric field gradients (10 atoms, 168 k-points): 18 s on 16 vCPUs (Intel Xeon).", "r²SCAN+rVV10 single point (10 atoms, 168 k-points): 33 s on 16 vCPUs (Intel Xeon).", "Together these used 14 vCPU-minutes."]}}